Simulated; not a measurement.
{"formula": "MnTiTe4", "space_group": "P2/m", "property": "electric field gradients and quadrupole couplings", "method": {"name": "r²SCAN+rVV10", "program": "dft", "known_error": "In our tests on 74 crystals, none a known magnet or with a U, 83 quadrupole couplings lay typically 10% from the measured ones, but small ones can be far off, and in four salts with nearly degenerate d orbitals Fe's Mössbauer splittings were mostly 1.6 to 3 times too large."}, "notes": ["The gradients are for atoms at rest. Vzz is the tensor's principal value of largest size. A coupling is the size of eQVzz/h, for the isotope's tabulated quadrupole moment Q (Stone, IAEA, INDC(NDS)-0833, 2021). A site's number counts its element's sites in the structure's order.", "Spin–orbit coupling is left out, which can move the gradients at and beside Te. In our tests it moved some heavy elements' by next to nothing, and Bi's in Bi₂Se₃ by over half.", "The gradients are those of the magnetic state, whose order, uneven filling of the orbitals or slight distortion can give a site a gradient or an asymmetry that the structure's symmetry forbids. Where it makes a site's atoms differ, the largest is given. An NQR line leaves out the hyperfine field of that order, which would split it.", "The remaining notes are on the crystal's structure and ground state.", "r²SCAN+rVV10 can give a metal moments that are too large, or that the real one lacks, and can choose the wrong order."], "caution": "Some of these results are doubtful; see the notes after them.", "structure": {"cell": {"a": 6.62, "b": 3.855, "c": 6.389, "beta": 90.58}, "sites": [["Mn", "1a", 0, 0, 0], ["Ti", "1e", 0.5, 0.5, 0], ["Te", "2m", 0.3295, 0, 0.7421], ["Te", "2n", 0.1661, 0.5, 0.2483]], "relaxed_in": "r²SCAN+rVV10", "starting_structure": "a calculated one from the Alexandria database"}, "values": {"sites": {"Mn": {"Vzz_1e21_V_per_m2": 1.49, "asymmetry": 0.45, "Vzz_axis": "at 74° to its shortest bond (to Te)", "isotope": "55Mn", "quadrupole_coupling_size_MHz": 11.9, "highest_NQR_line_MHz": 3.45}, "Ti": {"Vzz_1e21_V_per_m2": 1.95, "asymmetry": 0.9, "isotope": "49Ti", "quadrupole_coupling_size_MHz": 11.6, "highest_NQR_line_MHz": 2.28}, "Te1": {"Vzz_1e21_V_per_m2": 19.8, "asymmetry": 0.26}, "Te2": {"Vzz_1e21_V_per_m2": -20.4, "asymmetry": 0.15}}}, "ground_state": {"method": "r²SCAN+rVV10", "program": "dft", "energy_above_hull_meV_per_atom": 27, "magnetic_order": "ferromagnetic"}, "notes_on_the_results": {"notes": ["By Löwdin's projections, Mn's d orbitals hold 5.53 electrons, and dxy + dx²−y² − (dxz + dyz)/2 − dz² is 0.00, with z along the axis of Vzz. These counts move charge from anions to cations, so they compare only between sites with like neighbours, and to about 0.03 electron. A positive imbalance makes Vzz more positive, but uneven p orbitals, which aren't counted, often outweigh it.", "At Ti, Te1 and Te2, a coarser mesh of k-points may change the gradient by up to a quarter, or by 0.04 × 10²¹ V/m² where it is small.", "Where the asymmetry is near 1, Vzz's sign and axis say little.", "The remaining notes are on the crystal's structure and ground state.", "Another structure of this formula, one built by analogy with a form of TiTaTe₄, in space group P-3m1, lies 14 meV per atom below the crystal."]}, "run_times": {"this_property": ["r²SCAN+rVV10 single point with electric field gradients, 2 runs (6 atoms, spin-polarised): 28 s (1,100 k-points) and 97 s (2,430 k-points) on 16 vCPUs.", "r²SCAN+rVV10 single point (6 atoms, 560 k-points, spin-polarised): 54 s on 16 vCPUs (Intel Xeon).", "Together these used 48 vCPU-minutes."]}}